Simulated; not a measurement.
{"formula": "Mg5Ag4", "space_group": "I4/mmm", "property": "optical response and colour of a metal", "method": {"name": "r²SCAN", "program": "dft", "known_error": "In our tests on 21 metals, its reflectance near 633 nm missed the measured one by 4 percentage points in the median, but by 19 to 28 in copper, TiN and AuAl₂, and in an earlier test by 38 in VN."}, "notes": ["The spectrum is that of independent particles, without local fields or spin–orbit coupling. The free electrons' damping isn't calculated, but taken as 0.1 eV. The transitions between bands are smeared by 0.1 eV, and their lifetimes, which would smooth peaks and dips, are left out.", "A reflectance is a flat surface's at normal incidence, and the colour is that of its mirror reflection in daylight. They and ε are means over polarisations. The film is free-standing and has that mean ε, and the sunlight is AM1.5G. The sphere is far smaller than the wavelength, and a value for a range is a mean over photon energy. The dip is the lowest clear local minimum from 390 to 750 nm, and its place is only rough.", "r²SCAN puts the filled d bands of Ag too high, so any transitions from them begin too low, in a true metal by some tenths of an eV.", "The lowest plasmon is taken as the first energy at which ε₁ rises through zero with an ε₂ under 2, or under 5 if that zero is sharp. The strongest peak of energy loss can lie far higher. Over 8 eV ε₁ often grazes zero, so the plasmon can be many eV wide, and another zero could have counted. Its energy hasn't been tested against measurement."], "structure": {"cell": {"a": 9.783, "c": 3.505}, "sites": [["Mg", "2a", 0, 0, 0], ["Mg", "8i", 0.3197, 0, 0], ["Ag", "8h", 0.3329, 0.3329, 0]], "relaxed_in": "r²SCAN", "starting_structure": "a calculated one from the Alexandria database"}, "values": {"unscreened_plasma_energy_of_free_electrons_eV": 7.16, "least_unscreened_plasma_energy_over_polarisations_eV": 6.99, "polarisation_of_plasmon_and_onset": "none, as they are those of the mean ε", "lowest_plasmon_eV": 8.9, "interband_onset_eV": null, "reflectance_percent": {"450 nm": 77, "550 nm": 70, "633 nm": 67, "650 nm": 67}, "permittivity_at_633_nm": {"ε1": -11, "ε2": 18}, "dip_in_reflectance": {"wavelength_nm": 620, "reflectance_percent": 67}, "interband_ε2": {"0.5 eV": 86, "0.75 eV": 26, "1 eV": 13, "1.25 eV": 11, "1.5 eV": 13, "2 eV": 18, "3 eV": 6.4, "5 eV": 1.9}, "plasmonic_quality_−ε1/ε2_at_633_nm": 0.62, "colour_CIELAB": {"L*": 87, "a*": 0, "b*": -6, "C*": 6}, "sunlight_absorbed_by_an_opaque_piece_percent": 21, "daylight_through_a_10_nm_film_percent": 21, "width_of_hyperbolic_range_eV": 0.0, "absorption_of_a_small_sphere_in_water_um2_per_um3": {"400 to 700 nm": 12, "700 to 1350 nm": 3.7}, "mean_interband_ε2_from_800_to_2500_nm": 22}, "ground_state": {"method": "r²SCAN", "program": "dft", "energy_above_hull_meV_per_atom": 46, "magnetic_order": "none"}, "notes_on_the_results": {"notes": ["The free electrons' plasma energy is 7.16 eV (7.0 across c and 7.5 along c). With the transitions between bands, the lowest plasmon lies at 8.90 eV, where the mean ε₁ rises through zero and ε₂, with the free electrons' part, is 1.1.", "Up to 8 eV, the mean ε₂ of the transitions between bands has a local peak of 18 at 2.1 eV. It is already over 1 at 0.3 eV, the lowest energy that is looked at, so no onset is given. A clear window, in which it stays under 1 just above the plasmon, is looked for only where the plasmon lies under 5 eV.", "At 633 nm, depending on the polarisation, it reflects 65% across c and 69% along c, a contrast of 4 points.", "Between 0.5 and 5 eV, a small sphere of it in water absorbs with its most prominent peak at 4.69 eV, where its cross-section for each volume is 262 μm² per μm³ and ε is −3.3 + 1.9i. The sphere's plasmon needs ε₁ near −3.5 and a small ε₂.", "The remaining notes are on the crystal's structure and ground state.", "Another structure of this formula, one from Alexandria in space group P6_3/mcm, lies 9 meV per atom below the crystal."]}, "run_times": {"this_property": ["r²SCAN single point with independent-particle optics (9 atoms, 375 k-points, 115 bands, k·p interpolation between the k-points): 2.2 min on 4 vCPUs (Intel Xeon)."]}}